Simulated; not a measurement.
{"formula": "C2H3MnN9O", "space_group": "P2_1/c", "property": "electronic permittivity and Born charges", "method": {"name": "HSE06 perturbation theory, with the ions held, on the structure from r²SCAN+rVV10, in its magnetic order", "program": "dft", "known_error": "In our tests of HSE06 on 15 magnetic insulators, beside four in which it gave no value or didn't finish, the electronic permittivity was typically 6% from the measured one, and no crystal's mean error was much over 10%, except in two compounds of Eu, whose values were 20 and 51% too high, but no tested crystal was molecular or hydrogen-bonded."}, "notes": ["The indices and the reflectance, at normal incidence, hold well below the gap and above the vibrations, and the polarisability is by Clausius and Mossotti's relation. A single permittivity is a mean over directions, and the single index and the reflectance follow from the mean electronic permittivity. The principal indices are listed lowest first, and the birefringence is their spread.", "Tensors have x along a and y in the plane of a and b, and a Born tensor is that of the atom at its site's listed position, with a row for each direction of the field. An element's sites are numbered in the structure's order.", "The structure's stability wasn't tested in HSE06.", "The remaining notes are on the crystal's structure and ground state.", "Without a U, the gap in r²SCAN+rVV10 of a compound with moments on an open d shell can be several times too narrow.", "r²SCAN+rVV10 can choose the wrong magnetic order, or give one to a crystal that really has none."], "caution": "The crystal's structure or ground state is in some doubt; see the notes after the results.", "values": {"electronic_permittivity": 3.0, "refractive_index": 1.73, "principal_refractive_indices": [1.545, 1.804, 1.83], "birefringence": 0.285, "reflectance_below_the_gap": 0.072, "electronic_polarisability_Å3_per_formula_unit": 14.9, "electronic_permittivity_tensor": [[2.45, 0, 0.25], [0, 3.25, 0], [0.25, 0, 3.28]], "born_charges_e": [{"site": "Mn", "mean": 2.48, "tensor": [[2.35, -0.23, 0.12], [0, 2.57, -0.34], [0.03, -0.05, 2.54]]}, {"site": "C1", "mean": 1.15, "tensor": [[0.43, 0.08, 0.3], [0.16, 0.54, 0.78], [0.31, 0.61, 2.47]]}, {"site": "C2", "mean": 1.19, "tensor": [[0.44, 0.04, 0.08], [-0.11, 2.29, 0.74], [-0.1, 1.16, 0.85]]}, {"site": "O", "mean": -1.32, "tensor": [[-1.1, 0.01, 0.12], [-0.05, -1.49, 0.14], [0.2, -0.12, -1.37]]}, {"site": "N1", "mean": -0.73, "tensor": [[-0.44, -0.36, 0.15], [-0.18, -0.88, 0.45], [-0.27, -0.25, -0.87]]}, {"site": "N2", "mean": -0.29, "tensor": [[-0.32, -0.05, 0.32], [0.05, -0.52, 0.58], [0.36, 0.37, -0.03]]}, {"site": "N3", "mean": -0.28, "tensor": [[-0.25, 0.14, -0.24], [-0.07, 0.04, -0.5], [-0.15, -0.41, -0.64]]}, {"site": "N4", "mean": -0.73, "tensor": [[-0.49, 0.03, -0.43], [-0.23, -0.86, -0.32], [-0.18, 0.47, -0.82]]}, {"site": "N5", "mean": -0.78, "tensor": [[-0.45, -0.06, -0.22], [-0.32, -0.96, -0.43], [0.03, 0.3, -0.94]]}, {"site": "N6", "mean": -1.39, "tensor": [[-0.51, 0.02, -0.18], [0.04, -1.72, -0.61], [-0.18, -0.72, -1.96]]}, {"site": "N7", "mean": -0.3, "tensor": [[-0.25, -0.39, 0.04], [-0.23, -0.76, -0.34], [0.08, -0.34, 0.11]]}, {"site": "N8", "mean": -0.22, "tensor": [[-0.12, 0.44, -0.12], [0.22, 0.16, 0.46], [-0.04, 0.57, -0.69]]}, {"site": "N9", "mean": -0.83, "tensor": [[-0.6, -0.41, -0.17], [-0.04, -1.03, 0.46], [-0.49, -0.19, -0.88]]}, {"site": "H1", "mean": 0.66, "tensor": [[0.4, 0.01, 0.06], [0.04, 0.52, 0.32], [0.13, 0.47, 1.06]]}, {"site": "H2", "mean": 0.73, "tensor": [[0.42, 0.05, 0.03], [0.17, 1.36, 0.42], [0.06, 0.34, 0.4]]}, {"site": "H3", "mean": 0.67, "tensor": [[0.5, -0.11, 0.13], [-0.21, 0.74, -0.68], [0.21, -0.71, 0.79]]}]}, "structure": {"cell": {"a": 6.246, "b": 9.622, "c": 11.51, "beta": 115.73}, "sites": [["Mn", "4e", 0.1645, 0.1639, 0.1299], ["C", "4e", 0.1598, 0.5576, 0.9373], ["C", "4e", 0.3157, 0.725, 0.1092], ["O", "4e", 0.3335, 0.1828, 0.0006], ["N", "4e", 0.0113, 0.1334, 0.6532], ["N", "4e", 0.028, 0.0621, 0.2664], ["N", "4e", 0.0886, 0.0543, 0.7601], ["N", "4e", 0.1805, 0.6653, 0.5505], ["N", "4e", 0.1874, 0.0643, 0.3907], ["N", "4e", 0.2907, 0.5937, 0.0626], ["N", "4e", 0.272, 0.5615, 0.6366], ["N", "4e", 0.4484, 0.6064, 0.7396], ["N", "4e", 0.4855, 0.7412, 0.7258], ["H", "4e", 0.264, 0.1231, 0.9235], ["H", "4e", 0.3008, 0.2223, 0.4632], ["H", "4e", 0.3933, 0.5178, 0.1253]], "relaxed_in": "r²SCAN+rVV10", "starting_structure": "a measured one from the Crystallography Open Database"}, "ground_state": {"method": "r²SCAN+rVV10", "program": "dft", "energy_above_hull_meV_per_atom": 230, "magnetic_order": "antiferromagnetic"}, "notes_on_the_results": {"notes": ["The remaining notes are on the crystal's structure and ground state.", "Its volume ends 5% smaller than in the measured structure from which it began."]}, "run_times": {"this_property": ["HSE06 single point (64 atoms, 12 k-points, spin-polarised): 2.0 min on 16 vCPUs (Intel Xeon).", "HSE06 DFPT permittivity and Born charges with their ground state (64 atoms, 12 k-points, further k-points of its own for the field's response, spin-polarised): 22 min on 32 vCPUs (Intel Xeon).", "Together these used 12 vCPU-hours."]}}